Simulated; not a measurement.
{"reaction": "Ta(NMe2) → Ta + NMe2", "what": "Loss of NMe2 from (dimethylamido)tantalum as a radical, in the gas", "ligands": {"NMe2": "dimethylamido"}, "about": "Each species is calculated as one uncharged molecule in vacuum, in its lowest form found, whatever its form in a real solid, liquid or vapour. Molecules are chosen to fill series, and some have never been made.", "series": ["Loss of NMe2 from M(NMe2) as a radical, in the gas", "Loss of X from TaX as a radical, in the gas", "Loss of NMe2 from Ta(NMe2)ₙ as a radical, in the gas"], "method": {"program": "The DFT code, in Gaussian basis sets, with all electrons and scalar relativity (X2C).", "structures": "Shapes, conformers and spins were searched with the learned potential OrbMol-v2. The lowest few of each spin were then relaxed in PBE0-D3(BJ), which also gave the harmonic vibrations. That used x2c-TZVPPall on C and H, and the energies' basis on other atoms.", "energies": "Single points on those structures, each with a search for lower electronic states, in x2c-TZVPPall (quadruple zeta from K on) with added diffuse functions, and with no counterpoise correction. Open shells are unrestricted, and so is a singlet where that lowers it. Each species has the spin that is lowest in ωB97M-V, which is the main method. ωB97M(2) is a double hybrid. Its second-order term can fail badly for a partly filled d shell, above all in the first row.", "CCSD(T)": "On restricted Hartree–Fock orbitals, in x2c-TZVPPall, plus MP2's change on going to x2c-QZVPPall with added diffuse functions. Hf to Hg instead have cc-pwCVTZ-PP and cc-pwCVQZ-PP, with core potentials. The valence is correlated, with any shells just under it, and the rest is frozen. It isn't extrapolated to a complete basis. Where CCSD(T)'s reference wasn't Hartree–Fock's lowest determinant, both runs of MP2 kept that reference, by maximum overlap. ", "thermal_terms": "An ideal gas at 1 bar, of rigid rotors with PBE0-D3(BJ)'s unscaled harmonic vibrations. The entropy of modes under about 100 cm⁻¹ is damped by Grimme's formula. Only one conformer counts, so entropies and free energies of floppy molecules are rough. All the methods share these terms, and the spin–orbit shift.", "charges_and_bond_orders": "Intrinsic charges and spin populations come from the DFT code's own form of intrinsic atomic orbitals, and bond orders are Wiberg–Mayer indices in similar orbitals.", "spin_orbit_coupling": "Only degenerate radicals' first-order lowering is counted, from their PBE0 orbitals, or for a free atom from the DFT code's built-in PBE atom."}, "check_against_measurements": "This reaction counts as unchecked, as the check had too few cases like it. On 30 measured transition metals' bond enthalpies (nearly all to F, Cl or methyl, and none of them to Zr or Hf), ωB97M-V is off by a mean of 18 kJ/mol (4.8%), and passes the marks that were set beforehand.", "check_of_the_search": "Of 139 random reactions that were searched again, with 2.5 times the effort and other random starts, 0 of 263 species and 2 of 32 saddles came out over 4 kJ/mol lower. The largest fall in a barrier was 41 kJ/mol (13%). The reaction enthalpies moved by a mean of 0.1 kJ/mol (0.04%). That leaves out 1 whose repeat hadn't ended.", "doubts": ["Ta has a degenerate ground state, whose spin–orbit lowering (about 47 kJ/mol to first order) is treated only roughly, and may be missed in part or wholly. Every method shares that error.", "Some of these results are doubtful; see the notes after them."], "products_less_reactants": {"enthalpy_at_298_K_kJ_per_mol": {"ωB97M-V": 291.4, "PBE0-D3(BJ)": 308.0, "r²SCAN-D4": 321.0, "ωB97M(2)": 313.9, "CCSD(T)": 310.2}, "agreement": "The 5 values agree on its sign. They span 30 kJ/mol, or 10% of ωB97M-V's.", "its_parts_kJ_per_mol": {"ωB97M-V electronic energy": 344.9, "spin–orbit shift": -46.8, "PBE0-D3(BJ) zero-point energy": -10.4, "heating to 298 K": 3.7}, "PBE0-D3(BJ)_entropy_at_298_K_J_per_mol_K": 131, "ωB97M-V_Gibbs_energy_at_1_bar_kJ_per_mol": {"298 K": 252, "500 K": 226, "700 K": 201}, "D3(BJ)_dispersion's_part_of_PBE0's_value_kJ_per_mol": 9.4}, "the_broken_bond_in_PBE0-D3(BJ)": {"ligand": "NMe2", "distances_Å": {"Ta–N": 1.917}, "bond_order": 1.31, "relaxed_force_constant_N_per_m": 423, "ligand's_intrinsic_charge_e": -0.15, "ligand's_Bader_charge_e": -0.48, "electronic_energy_to_part_the_unrelaxed_fragments_kJ_per_mol": 361, "their_relaxation_afterwards_kJ_per_mol": {"the rest": 0, "the ligand": -2}}, "ceilings_on_the_rate": {"method": "A rough ceiling, as no path was searched: the equilibrium constant, times the rate at which the two products would rejoin if every collision of hard spheres 5 Å across did so, and at most kT/h. A barrier to rejoining, a change of spin or the need to line up makes the real rate lower, perhaps by powers of ten. It's the forward rate alone, in the high-pressure limit, so a small molecule at a reactor's pressure can be far slower, and a surface far faster. The rates aren't checked against measurements, and an error of 10 kJ/mol changes one 8-fold at 300 °C. The methods share their entropies, whose error can be tenfold too, and isn't in the spread.", "200 °C": {"log10_of_the_rate_per_s": {"ωB97M-V": -15.6, "PBE0-D3(BJ)": -17.4, "r²SCAN-D4": -18.8, "ωB97M(2)": -18.0, "CCSD(T)": -17.6}, "spread_across_methods_in_powers_of_ten": 3.3, "in_ωB97M-V": {"set_by": "the products' parting", "ΔH_kJ_per_mol": 292, "log10_of_the_prefactor_of_exp(−ΔH/RT)_per_s": 16.6}}, "300 °C": {"log10_of_the_rate_per_s": {"ωB97M-V": -10.0, "PBE0-D3(BJ)": -11.5, "r²SCAN-D4": -12.7, "ωB97M(2)": -12.1, "CCSD(T)": -11.7}, "spread_across_methods_in_powers_of_ten": 2.7, "in_ωB97M-V": {"set_by": "the products' parting", "ΔH_kJ_per_mol": 292, "log10_of_the_prefactor_of_exp(−ΔH/RT)_per_s": 16.6}}, "400 °C": {"log10_of_the_rate_per_s": {"ωB97M-V": -6.1, "PBE0-D3(BJ)": -7.4, "r²SCAN-D4": -8.4, "ωB97M(2)": -7.9, "CCSD(T)": -7.6}, "spread_across_methods_in_powers_of_ten": 2.3, "in_ωB97M-V": {"set_by": "the products' parting", "ΔH_kJ_per_mol": 292, "log10_of_the_prefactor_of_exp(−ΔH/RT)_per_s": 16.6}}}, "species": [{"species": "Ta(NMe2)", "name": "(dimethylamido)tantalum", "formula": "C2H6NTa", "spin": "triplet", "⟨S²⟩_in_ωB97M-V": 2.047, "spins_tried": ["singlet", "triplet", "quintet"], "electronic_energies_of_other_low_spins_over_this_one_kJ_per_mol": {"quintet": {"ωB97M-V": 49.2, "PBE0-D3(BJ)": 12.9, "r²SCAN-D4": 15.9, "ωB97M(2)": 35.4}, "broken-symmetry singlet (a mixture of spins, with ⟨S²⟩ = 1.04 in ωB97M-V)": {"ωB97M-V": 31.6, "PBE0-D3(BJ)": 30.2, "r²SCAN-D4": 24.0, "ωB97M(2)": 31.0}}, "starts_relaxed": {"by the learned potential": 42, "by DFT, until clearly higher": 3}, "in_PBE0-D3(BJ)": {"bonds_to_the_centre": [{"ligand": "NMe2", "count": 1, "distances_Å": {"Ta–N": 1.917}, "bond_order": 1.31, "relaxed_force_constant_N_per_m": 423, "ligand's_intrinsic_charge_e": -0.15}], "centre's_charge_e": {"intrinsic": 0.16, "Bader": 0.48}, "centre's_intrinsic_spin_population": 2.03, "dipole_moment_D": 1.47, "highest_filled_level_eV": -4.73, "orbital_gap_eV": 3.12, "zero_point_energy_kJ_per_mol": 213.1, "entropy_at_298_K_J_per_mol_K": 334, "strongest_harmonic_infrared_bands_[cm⁻¹,km/mol]": [[975, 63], [1194, 37], [3000, 131], [3055, 44], [3098, 58]], "atoms_Å": "Ta 0.000 0.000 0.000; C -0.062 1.697 2.439; N -0.794 1.137 1.324; C -2.189 1.522 1.308; H -0.491 1.372 3.395; H -0.082 2.793 2.413; H 0.982 1.376 2.409; H -2.297 2.610 1.234; H -2.700 1.189 2.219; H -2.695 1.072 0.451"}}, {"species": "Ta", "name": "tantalum atom", "formula": "Ta", "spin": "quartet", "⟨S²⟩_in_ωB97M-V": 3.756, "spins_tried": ["doublet", "quartet", "sextet"], "electronic_energies_of_other_low_spins_over_this_one_kJ_per_mol": {"broken-symmetry doublet (a mixture of spins, with ⟨S²⟩ = 1.81 in ωB97M-V)": {"ωB97M-V": 62.1, "PBE0-D3(BJ)": 49.4, "r²SCAN-D4": 23.3, "ωB97M(2)": 63.2}}, "in_PBE0-D3(BJ)": {"centre's_intrinsic_spin_population": 3.0, "dipole_moment_D": 0.0, "highest_filled_level_eV": -5.21, "orbital_gap_eV": 2.86, "zero_point_energy_kJ_per_mol": 0.0, "entropy_at_298_K_J_per_mol_K": 185, "atoms_Å": "Ta 0.000 0.000 0.000"}}, {"species": "NMe2", "name": "dimethylaminyl radical", "formula": "C2H6N", "smiles": "C[N]C", "spin": "doublet", "⟨S²⟩_in_ωB97M-V": 0.754}], "notes_on_the_results": {"doubts": ["The DFT code warned of Ta(NMe2) in CCSD(T) (reference not lowest), so that method's value is less sure."]}, "run_times": ["search over shapes, conformers and spins, with the learned potential OrbMol-v2, 2 runs (9 to 10 atoms): 11 to 43 s each on 4 vCPUs (AMD EPYC).", "PBE0-D3(BJ) relaxations and vibrations, in the DFT code, 3 runs (1 to 10 atoms): 16 to 1,775 s each on 4 vCPUs (AMD EPYC).", "single points in four functionals, with PBE0's charges and bond orders, in the DFT code, 6 runs (1 to 10 atoms): 31 to 861 s each on 4 vCPUs (AMD EPYC).", "PBE0 single points without and with spin–orbit coupling, in the DFT code, 3 runs (1 to 10 atoms): 23 to 106 s each on 4 vCPUs (AMD EPYC).", "CCSD(T) in a triple-zeta basis, and MP2 in a quadruple-zeta one, in the DFT code, 2 runs (10 atoms): 539 to 575 s each on 16 vCPUs (AMD EPYC).", "CCSD(T) in a triple-zeta basis, and MP2 in a quadruple-zeta one, in the DFT code (1 atoms): 42 s on 4 vCPUs (AMD EPYC).", "CCSD(T) in a triple-zeta basis, and MP2 in a quadruple-zeta one, in the DFT code (9 atoms): 28 s on 8 vCPUs (AMD EPYC).", "PBE0-D3(BJ) single points of the two unrelaxed fragments, in the DFT code (1 atoms): 18 s on 4 vCPUs (AMD EPYC)."]}